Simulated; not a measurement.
{"formula": "PbThI6", "space_group": "P-31c", "property": "refractive index and optical absorption", "method": {"name": "r²SCAN with spin–orbit coupling, by independent particles, with the shift that would give HSE06's gap without the coupling, and without excitons, local fields or phonons", "program": "dft", "known_error": "In our tests it missed 15 measured gaps of compounds of Tl, Pb or Bi by 0.4 eV on average, mostly too low, and eight refractive indices were 4% too high."}, "notes": ["Each transition is smeared by 0.1 eV, which limits how well an onset is placed.", "In our tests on five halides of Tl or Pb, HSE06's gap with the coupling was 0.4 to 1.0 eV narrower than the measured one.", "The remaining notes are on the crystal's structure and ground state.", "A real form can lie above another if it is made at high pressure or temperature. DFT can also misrank two forms, as r²SCAN puts rutile above anatase, and hcp Co above bcc.", "Without spin–orbit coupling, the gap in r²SCAN+rVV10 of a halide of Tl or Pb is typically about 10% too narrow.", "With spin–orbit coupling a gap in r²SCAN+rVV10 is usually too narrow, so it needn't be nearer the real one than the gap without."], "caution": "The crystal's structure or ground state is in some doubt; see the notes after the results.", "values": {"refractive_index_at_long_wavelengths": 2.36, "electronic_permittivity": 5.55, "refractive_index_at_589_nm": 2.64, "refractive_index_at_589_nm_by_polarisation": {"across c": 2.63, "along c": 2.67}, "birefringence_at_long_wavelengths": 0.015, "birefringence_at_589_nm": 0.046, "abbe_number": null, "onset_of_direct_absorption_at_1_per_μm_eV": 2.55, "onset_above_band_gap_eV": 0.19, "onset_of_direct_absorption_at_10_per_μm_eV": 2.73, "direct_absorption_at_589_nm_per_μm": 0, "efficiency_of_an_ideal_solar_cell_0.5_μm_thick_by_direct_absorption_percent": 10.5}, "structure": {"cell": {"a": 7.624, "c": 14.1}, "sites": [["Pb", "2b", 0, 0, 0], ["Th", "2c", "1/3", "2/3", 0.25], ["I", "12i", -0.0087, 0.3456, 0.1267]], "relaxed_in": "r²SCAN+rVV10", "starting_structure": "a calculated one from the Materials Project"}, "ground_state": {"method": "r²SCAN+rVV10", "program": "dft", "energy_above_hull_meV_per_atom": 49, "magnetic_order": "none"}, "notes_on_the_results": {"notes": ["Every transition is moved up by 0.33 eV, which without the coupling would make the least direct gap 3.21 eV, as in HSE06. The coupling narrows r²SCAN's least direct gap by 0.66 eV, to 2.22 eV, which the shift makes 2.55 eV. It narrows r²SCAN's band gap by 0.58 eV, and the same change turns the 2.94 eV in HSE06 into 2.36 eV.", "Up to 10 eV, the mean ε₂, smoothed by 0.1 eV, has peaks of 5.1 at 3.0 eV, 6.4 at 4.2 eV and 4.6 at 8.7 eV.", "The mean index rises by 0.4685 from 656 to 486 nm, for an Abbe number of 3.5, which doesn't count, since the crystal absorbs at or near those wavelengths.", "Sunlight (AM1.5G) offers 8.1 mA/cm² above the band gap of 2.36 eV, of which a film 500 nm thick on a mirror, with no reflection at its front, absorbs 5.6 by direct transitions. With only the radiative loss of a perfect absorber with that gap, a film's efficiency would be 10.5%.", "Without the coupling, by the same functional and shift, absorption would reach 1 per μm at 3.21 eV, which is 0.27 eV above its band gap of 2.94 eV; the index at 589 nm would be 2.49; the Abbe number would be 8.2; a film's efficiency would be 2.5%.", "The remaining notes are on the crystal's structure and ground state.", "The crystal lies 49 meV per atom above another structure of this formula, one from our own calculations in space group P2_1/m."]}, "run_times": {"this_property": ["r²SCAN single point, 2 runs (16 atoms): 15 s (18 k-points) and 29 s (75 k-points) on 4 vCPUs (AMD EPYC).", "r²SCAN single point with band energies, 2 runs (16 atoms, 18 k-points): 13 s (bands at 21 k-points) and 15 s (bands at 30 k-points) on 16 vCPUs (AMD EPYC).", "r²SCAN single point with band energies (16 atoms, 18 k-points, bands at 11 k-points): 30 s on 4 vCPUs (AMD EPYC).", "HSE06 single point with band energies (16 atoms, 18 k-points, bands at 4 k-points): 41 s on 32 vCPUs (AMD EPYC).", "r²SCAN+SOC single point with band energies (16 atoms, 18 k-points, with a search for the band edges over many further k-points): 21 s on 16 vCPUs (AMD EPYC).", "r²SCAN+SOC single point with independent-particle optics (16 atoms, 32 k-points, 864-point k-mesh for the optics, 538 bands): 12 min on 16 vCPUs (AMD EPYC).", "r²SCAN single point with independent-particle optics (16 atoms, 32 k-points, 864-point k-mesh for the optics, 269 bands): 86 s on 16 vCPUs (AMD EPYC).", "r²SCAN single point with independent-particle optics (16 atoms, 32 k-points, 269 bands, k·p interpolation between the k-points): 3.4 min on 4 vCPUs (AMD EPYC).", "Together these used 4.5 vCPU-hours."]}}